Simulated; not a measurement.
{"formula": "Sr2HfPd3Sb4", "space_group": "P-4m2", "property": "relaxed structure and formation energy", "method": {"name": "r²SCAN", "program": "dft", "known_error": "On compounds other than oxides and halides in our tests, it missed measured formation enthalpies by 0.06 eV per atom and volumes by 1.6% on average. Its competing phases and elements may have used any of our builds. Put on one zero, their energies agreed within 0.13 meV per atom in nine of ten, but about one magnetic run in fifty ended in another state."}, "notes": ["A learned potential took the relaxation's first steps, and DFT finished it. No distortion of lower symmetry was looked for, except any that an order of spins or orbitals brings, so the crystal may be unstable against one.", "The values with spin–orbit coupling rest on a further run, with no atom moved. All the others leave it out.", "The hull is built from a list of measured and predicted phases of these elements, in the same method. Most of those were relaxed by a learned potential and then loosely by DFT, which in a few left the potential's cell as it was.", "In our tests the cohesive energies of 22 transition metals missed by 0.4 eV per atom on average, and a compound carries its elements' errors in proportion.", "The states at the Fermi level are averaged over about 0.1 eV.", "A label such as Pd1 counts that element's sites, in the structure's order.", "Our list of phases has no other structure of this formula, so none was compared."], "structure": {"cell": {"a": 4.573, "c": 11.676}, "sites": [["Sr", "2g", 0, 0.5, 0.2657], ["Hf", "1a", 0, 0, 0], ["Pd", "1b", 0.5, 0.5, 0], ["Pd", "2g", 0, 0.5, 0.628], ["Sb", "1c", 0.5, 0.5, 0.5], ["Sb", "1d", 0, 0, 0.5], ["Sb", "2g", 0, 0.5, 0.8584]], "relaxed_in": "r²SCAN", "before_relaxation": {"source": "a calculated one from the Alexandria database", "space_group": "P-4m2", "cell": {"a": 4.58, "c": 11.839}, "sites": [["Sr", "2g", 0, 0.5, 0.2631], ["Hf", "1a", 0, 0, 0], ["Pd", "1b", 0.5, 0.5, 0], ["Pd", "2g", 0, 0.5, 0.6315], ["Sb", "1c", 0.5, 0.5, 0.5], ["Sb", "1d", 0, 0, 0.5], ["Sb", "2g", 0, 0.5, 0.8589]]}}, "values": {"formation_energy_eV_per_atom": -0.82, "energy_above_hull_meV_per_atom": 68, "cohesive_energy_eV_per_atom": 4.06, "band_gap_eV": 0.0, "states_at_fermi_level_per_eV_per_atom": 0.4, "unenhanced_sommerfeld_coefficient_mJ_per_K2_per_mol_of_atoms": 0.94, "density_g_per_cm3": 7.89, "volume_Å3_per_atom": 24.42, "magnetic_order": "none", "formation_energy_with_spin_orbit_eV_per_atom": -0.816, "band_gap_with_spin_orbit_eV": 0.0, "states_at_fermi_level_with_spin_orbit_per_eV_per_atom": 0.38, "dimensions_of_bonding": 3, "is_polar": false, "nearest_neighbours_Å": {"Pd–Sb": 2.69, "Hf–Sb": 2.82, "Sr–Pd": 3.46}, "neighbours": {"Sr": "6 Pd (4 at 3.46 and 2 at 3.85 Å), 8 Sb (4 at 3.54 and 4 at 3.57 Å) and 2 Hf at 3.85 Å", "Hf": "4 Sb at 2.82 Å, 4 Pd at 3.23 Å and 4 Sr at 3.85 Å", "Pd1": "4 Sb at 2.82 Å, 4 Hf at 3.23 Å and 4 Sr at 3.85 Å", "Pd2": "5 Sb (1 at 2.69 and 4 at 2.73 Å) and 4 Sr at 3.46 Å", "Sb1 and Sb2": "4 Pd at 2.73 Å, 4 Sb at 3.23 Å and 4 Sr at 3.57 Å [distorted cuboctahedron]", "Sb3": "3 Pd (1 at 2.69 and 2 at 2.82 Å), 2 Hf at 2.82 Å and 4 Sr at 3.54 Å"}, "lowest_mixture_of_other_formulas": [{"formula": "SrPd2Sb2", "space_group": "P4/nmm", "share_of_atoms": 0.385, "formation_energy_eV_per_atom": -0.828, "structure_is_from": "the Materials Project"}, {"formula": "Hf3Pd4Sb4", "space_group": "I-42m", "share_of_atoms": 0.339, "formation_energy_eV_per_atom": -0.753, "structure_is_from": "OQMD"}, {"formula": "SrSb", "space_group": "P-62m", "share_of_atoms": 0.246, "formation_energy_eV_per_atom": -1.17, "structure_is_by_analogy": true}, {"formula": "HfPd3", "space_group": "P6_3/mmc", "share_of_atoms": 0.031, "formation_energy_eV_per_atom": -0.881, "structure_is_from": "the Materials Project"}], "energy_above_that_mixture_meV_per_atom": 68}, "notes_on_the_results": {"notes": ["The formation energy is relative to fcc Sr (ferromagnetic in r²SCAN, unlike the real metal; the moments lower that metal by about 8 meV per Sr atom), hcp Hf, fcc Pd (ferromagnetic in r²SCAN, unlike the real metal; the moments lower that metal by about 10 meV per Pd atom) and rhombohedral Sb.", "No lower state came from starting with parallel or opposed spins. The first, coarse run had moments, which died in the relaxation."]}, "run_times": {"relaxation_and_ground_state": ["The learned potential PET-MAD, first guess at the structure, which DFT may not use (10 atoms): 14 s on 4 vCPUs (AMD EPYC).", "r²SCAN single point, 8 runs: from 11 s (10 atoms, 128 k-points, light settings) to 50 s (20 atoms, 64 k-points, spin-polarised, light settings) on 4 vCPUs (AMD EPYC), summing to 3.5 min.", "r²SCAN single point (20 atoms, 64 k-points, spin-polarised, light settings): 27 s on 16 vCPUs (AMD EPYC).", "r²SCAN relaxation, 2 runs (10 atoms, 144 k-points, spin-polarised, 5 steps): 25 to 28 s each on 16 vCPUs (AMD EPYC).", "r²SCAN single point with band energies (10 atoms, 196 k-points, bands at 101 k-points): 16 s on 16 vCPUs (AMD EPYC).", "r²SCAN single point with density of states (10 atoms, 147 k-points, 1,176-point k-mesh for the density of states): 17 s on 16 vCPUs (AMD EPYC).", "r²SCAN+SOC single point with density of states (10 atoms, 147 k-points, 1,176-point k-mesh for the density of states): 53 s on 16 vCPUs (AMD EPYC).", "Together these used 59 vCPU-minutes."]}}